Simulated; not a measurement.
{"formula": "LaZn2Ge2", "space_group": "I4/mmm", "property": "Bader charges", "method": {"name": "r²SCAN, with Bader's analysis of the density", "program": "our DFT code", "known_error": "In our tests on over 100 crystals, our DFT code's and VASP's mean charges of an element differed by 0.01 e in the median, and by about 0.3 e at most, in perchlorates, where our DFT code's match a calculation with all the electrons."}, "notes": ["A Bader charge is not an oxidation state: in a salt it's usually smaller, and in an alloy it also counts how the atoms share the space.", "Our own script averages the atoms' charges, and gives any maximum of the density on a bond between two like atoms of a non-metal or metalloid to those atoms.", "Electrons between the atoms, as in an electride, count as an atom's unless the density has a maximum there."], "values": {"mean_charges_e": {"La": 1.46, "Zn": 0.14, "Ge": -0.87}, "mean_basin_volumes_Å3": {"La": 23.0, "Zn": 15.6, "Ge": 22.6}}, "structure": {"cell": {"a": 4.204, "c": 11.233}, "sites": [["La", "2a", 0, 0, 0], ["Zn", "4d", 0, 0.5, 0.25], ["Ge", "4e", 0, 0, 0.3822]], "relaxed_in": "r²SCAN", "starting_structure": "a calculated one from the Alexandria database"}, "ground_state": {"method": "r²SCAN", "program": "our DFT code", "energy_above_hull_meV_per_atom": 22, "magnetic_order": "none"}, "run_times": {"this_property": ["Our DFT code, r²SCAN single point with Bader charges (5 atoms, 864 k-points): 14 s on 4 vCPUs (AMD EPYC)."]}}